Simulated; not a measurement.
{"formula": "ZnSe", "space_group": "R3m", "property": "surface energy and band edges", "of": {"face": "(0 1 -1 2)", "terminations": ["half a plane of Zn, with Se at 0.29 Å, Zn at 0.77 Å, Se at 1.05 Å and 2 Zn at 1.53 Å beneath it as cut", "half a plane of Zn, with Se at 0.10 Å beneath it as cut"]}, "method": {"name": "r²SCAN on a slab", "program": "dft"}, "notes": ["The cut leaves half of one plane on each side, and a face that ends in a whole plane can have very different values.", "The cut breaks 8.8 Zn–Se (2.45 to 2.46 Å) bonds per nm², for the two new faces together.", "The slab's two sides differ, so its energy and stress are their means, and any pair of numbers is in the order of the terminations.", "The slab is bare and stoichiometric. A learned potential (PET-OMat) chose its cut.", "The remaining notes are on the crystal's structure and ground state.", "The gap in r²SCAN is typically 20 to 30% too narrow, by our tests."], "caution": "Some of these results are doubtful; see the notes after them.", "structure": {"cell": {"a": 4.004, "c": 58.965}, "sites": [["Zn", "3a", 0, 0, 0], ["Zn", "3a", 0, 0, 0.1112], ["Zn", "3a", 0, 0, 0.2224], ["Zn", "3a", 0, 0, 0.3889], ["Zn", "3a", 0, 0, 0.6112], ["Zn", "3a", 0, 0, 0.8334], ["Se", "3a", 0, 0, 0.0416], ["Se", "3a", 0, 0, 0.1528], ["Se", "3a", 0, 0, 0.264], ["Se", "3a", 0, 0, 0.4306], ["Se", "3a", 0, 0, 0.6528], ["Se", "3a", 0, 0, 0.8751]], "relaxed_in": "r²SCAN", "starting_structure": "a calculated one from the Alexandria database", "slab": {"atoms": 120, "thickness_A": 17.2, "surface_cell": {"a": 8.01, "b": 19.79, "gamma": 90.0}}}, "values": {"mean_surface_energy_J_per_m2": null, "ionisation_energy_eV": null, "electron_affinity_eV": null}, "ground_state": {"method": "r²SCAN", "program": "dft", "energy_above_hull_meV_per_atom": 0, "magnetic_order": "none"}, "notes_on_the_results": {"notes": ["As cut, the slab has an electric field inside, from a polar cut or from charge that passes between its sides, and it wasn't relaxed. Another termination of this face needn't have one. Such a field tilts a slab's levels, and makes its energy depend on its thickness. So its figures are unreliable, and none is given as a value."], "on_the_method": {"known_error": "None applies, since it gives no value."}}, "run_times": {"this_property": ["The learned potential PET-OMat, first guess at the structure, which DFT may not use (12 atoms): 9 s on 4 vCPUs (AMD EPYC).", "The learned potential PET-OMat, screening and relaxations of candidate slabs, 5 runs (at most 128 atoms): from 52 s (1 face) to 6.6 min (16 faces) on 16 vCPUs, summing to 12 min.", "r²SCAN relaxation in a fixed cell, 2 runs (3 k-points, cell with vacuum, 4 steps): 60 s (72 atoms) and 90 s (108 atoms) on 16 vCPUs (AMD EPYC).", "r²SCAN single point, 23 runs: from 16 s (24 atoms, 42 k-points) to 16 min (108 atoms, 24 k-points, cell with vacuum) on 16 vCPUs (AMD EPYC), summing to 1.8 h.", "r²SCAN single point, 5 runs (12 atoms): from 16 s (39 k-points) to 30 s (78 k-points) on 4 vCPUs (AMD EPYC), summing to 2.0 min.", "r²SCAN single point with band energies (108 atoms, 6 k-points, bands at 11 k-points, cell with vacuum): 4.0 min on 16 vCPUs (AMD EPYC).", "r²SCAN single point with band energies, 2 runs (12 atoms, bands at 1 k-point): 9 s (25 k-points) and 10 s (49 k-points) on 4 vCPUs (AMD EPYC).", "HSE06 single point, 2 runs: 25 s (12 atoms, 49 k-points) and 2.8 min (72 atoms, 2 k-points, cell with vacuum) on 16 vCPUs (AMD EPYC).", "Together these used 34 vCPU-hours.", "These runs were for 8 cuts of its faces together."]}}